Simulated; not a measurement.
{"material": "HfS₂ on CdPSe₃", "family": "stacked monolayers of unlike semiconductors", "design": {"first": "CdPSe3", "second": "HfS2"}, "what": "The band offsets of one monolayer on another. The barrier for an electron is the second sheet's conduction edge less the first's, and for a hole the first's valence edge less the second's. Where a sheet's two faces are of different elements, the one named last faces the other sheet. A polar sheet's free structure may be given either way up. No sheet's stability was tested. Structures are Cartesian, in Å.", "method": "Each free sheet is relaxed in r²SCAN+rVV10 within its structure type, after a rough relaxation in PBEsol. Its band edges against the vacuum are HSE06's, with r²SCAN's shift by spin–orbit coupling. A slightly strained common cell, relaxed in r²SCAN+rVV10, adds the dipole that joining makes. It stands for a twisted or incommensurate stack, on which the spacing and binding depend. The sheets' mixing of states and screening of each other are left out, as are excitons, and an alloy is one ordered cell. All is in VASP, without spin polarisation.", "check_against_measurements": {"summary": "No barrier for electrons was scored against a measurement in this family. Five between dichalcogenides of Mo, W or Pt were missed by 0.07 eV on average (Baranowski 2017, Li 2021, Catanzaro 2023, Zhao 2024, Zhang 2025). The one that was found for another sheet, from MoS₂ into BN, is converted from two measurements for holes that disagree (Xing 2020, Huberich 2026), and the calculation is 1.3 eV under their mean. The barrier for holes failed its check, mostly through doubtful measurements that it missed by up to 2.8 eV, as from WSe₂ into SnS₂ (Zribi 2019). It was 0.4 to 0.5 eV too small into BN from three dichalcogenides (Ulstrup 2019, Sushko 2020, Magorrian 2022), and 0.4 too large from MoSe₂ into PbI₂ (Xiao 2020). From WS₂ into GaS it is 0.97 eV, against 0.58 for stoichiometric GaS and 0.92 for a sulphur-poor film (Lu 2021). The least change below is a guess from those misses. No binding energy was checked.", "properties": {"barrier for electrons": {"bar": "unchecked", "least_change_taken_as_resolved": "0.6 eV"}}, "failed": {"barrier for holes": "an error in a change of 1.12 eV, against a bar of 0.35 and 1.07 for predicting no change, mostly through three doubtful measurements among nine"}}, "first": {"name": "CdPSe3", "formula": "CdPSe3", "structure_type": "a honeycomb of cations around pairs of P, like FePS₃", "edges_against_the_facing_vacuum_eV": {"r2SCAN": {"valence": -5.884, "conduction": -4.01}, "HSE06": {"valence": -6.225, "conduction": -3.851}, "HSE06_with_spin_orbit_shift": {"valence": -6.217, "conduction": -3.848}}, "edges_in_this_cell's_zone": ["K", "Γ"], "gap_eV": 2.368, "least_direct_gap_eV": 2.608, "vacuum_rise_from_far_to_facing_side_eV": 0.0, "before_relaxing": {"symbols": ["Cd", "Cd", "Se", "Se", "Se", "Se", "Se", "Se", "P", "P"], "cell": [[6.65399, 0.0, 0.0], [-3.326995, 5.762524, 0.0], [0.0, 0.0, 17.541777]], "positions": [[0.0, 0.0, 8.876897], [3.326995, 1.920841, 8.66488], [-1.003358, 1.968342, 7.0], [1.120682, 2.036079, 10.541777], [-1.120682, 5.647286, 7.0], [-2.124039, 3.773946, 10.541777], [1.003358, 5.715023, 10.541777], [2.124039, 3.90942, 7.0], [0.0, 3.841683, 7.637101], [0.0, 3.841683, 9.904676]]}, "relaxed": {"symbols": ["Cd", "Cd", "Se", "Se", "Se", "Se", "Se", "Se", "P", "P"], "cell": [[6.523914, 1e-06, 0.0], [-3.261958, 5.649875, 0.0], [0.0, 0.0, 17.546954]], "positions": [[0.0, 0.0, 8.832811], [3.261957, 1.883292, 8.714143], [-1.013118, 1.935481, 7.0], [1.079222, 1.973647, 10.546954], [-1.079223, 5.559521, 7.0], [-2.09234, 3.728418, 10.546954], [1.013117, 5.597686, 10.546954], [2.09234, 3.804749, 7.0], [-0.0, 3.766584, 7.644017], [-0.0, 3.766584, 9.902937]]}}, "second": {"name": "HfS2", "formula": "HfS2", "structure_type": "octahedra, like CdI₂", "edges_against_the_facing_vacuum_eV": {"r2SCAN": {"valence": -6.692, "conduction": -5.065}, "HSE06": {"valence": -6.999, "conduction": -4.911}, "HSE06_with_spin_orbit_shift": {"valence": -6.925, "conduction": -4.918}}, "edges_in_this_cell's_zone": ["Γ", "M"], "gap_eV": 2.007, "least_direct_gap_eV": 2.883, "vacuum_rise_from_far_to_facing_side_eV": 0.0, "before_relaxing": {"symbols": ["S", "Hf", "S"], "cell": [[3.6465, 0.0, 0.0], [-1.82325, 3.157962, 0.0], [0.0, 0.0, 16.877623]], "positions": [[-0.0, 2.105308, 7.0], [0.0, 0.0, 8.438812], [1.82325, 1.052654, 9.877623]]}, "relaxed": {"symbols": ["S", "Hf", "S"], "cell": [[3.628752, 0.0, 0.0], [-1.814376, 3.142591, 0.0], [0.0, 0.0, 16.875097]], "positions": [[-0.0, 2.095061, 7.0], [-0.0, 0.0, 8.437548], [1.814376, 1.04753, 9.875097]]}}, "alignment": "type II, with electrons in HfS₂ and holes in CdPSe₃, 1.38 eV apart", "barriers_from_first_into_second_eV": {"electron": -0.984, "hole": 0.622}, "stack": {"principal_strains": [[0.0014, 0.0014], [-0.0014, -0.0014]], "spacing_A": 3.408, "rigid_binding_meV_per_A2": 13.24, "rise_of_second_sheet_by_the_dipole_eV": 0.085, "before_relaxing": {"symbols": ["Cd", "Cd", "Se", "Se", "Se", "Se", "Se", "Se", "P", "P", "Cd", "Cd", "Se", "Se", "Se", "Se", "Se", "Se", "P", "P", "Cd", "Cd", "Se", "Se", "Se", "Se", "Se", "Se", "P", "P", "Cd", "Cd", "Se", "Se", "Se", "Se", "Se", "Se", "P", "P", "S", "Hf", "S", "S", "Hf", "S", "S", "Hf", "S", "S", "Hf", "S", "S", "Hf", "S", "S", "Hf", "S", "S", "Hf", "S", "S", "Hf", "S", "S", "Hf", "S", "S", "Hf", "S", "S", "Hf", "S", "S", "Hf", "S", "S", "Hf", "S"], "cell": [[13.065752, 0.0, 0.0], [-6.532877, 11.315273, 0.0], [0.0, 0.0, 23.761051]], "positions": [[0.0, 0.0, 8.832811], [3.266438, 1.885879, 8.714143], [-1.01451, 1.93814, 7.0], [1.080705, 1.976358, 10.546954], [-1.080705, 5.567158, 7.0], [-2.095214, 3.73354, 10.546954], [1.014509, 5.605375, 10.546954], [2.095215, 3.809975, 7.0], [0.0, 3.771758, 7.644017], [0.0, 3.771758, 9.902937], [-3.266438, 5.657637, 8.832811], [-0.0, 7.543515, 8.714143], [-4.280948, 7.595776, 7.0], [-2.185734, 7.633994, 10.546954], [-4.347143, 11.224795, 7.0], [-5.361652, 9.391176, 10.546954], [-2.251929, 11.263012, 10.546954], [-1.171224, 9.467612, 7.0], [-3.266438, 9.429395, 7.644017], [-3.266438, 9.429395, 9.902937], [6.532876, -0.0, 8.832811], [9.799314, 1.885879, 8.714143], [5.518366, 1.93814, 7.0], [7.61358, 1.976358, 10.546954], [5.452171, 5.567158, 7.0], [4.437662, 3.73354, 10.546954], [7.547385, 5.605375, 10.546954], [8.62809, 3.809975, 7.0], [6.532876, 3.771758, 7.644017], [6.532876, 3.771758, 9.902937], [3.266437, 5.657637, 8.832811], [6.532876, 7.543515, 8.714143], [2.251928, 7.595776, 7.0], [4.347142, 7.633994, 10.546954], [2.185732, 11.224795, 7.0], [1.171224, 9.391176, 10.546954], [4.280947, 11.263012, 10.546954], [5.361652, 9.467612, 7.0], [3.266438, 9.429395, 7.644017], [3.266438, 9.429395, 9.902937], [9.35552, 1.330541, 16.761051], [10.863107, 2.781217, 15.323503], [8.852991, 3.361487, 13.885954], [6.842875, 3.941757, 16.761051], [8.350462, 5.392434, 15.323503], [6.340347, 5.972704, 13.885954], [5.837818, 0.460135, 16.761051], [7.345405, 1.910811, 15.323503], [5.335289, 2.491082, 13.885954], [4.330231, 6.552974, 16.761051], [5.837817, 8.003651, 15.323503], [3.827702, 8.583921, 13.885954], [3.325173, 3.071352, 16.761051], [4.83276, 4.522028, 15.323503], [2.822644, 5.102299, 13.885954], [-4.212761, 10.905002, 16.761051], [3.827702, 1.040406, 15.323503], [1.817587, 1.620676, 13.885954], [1.817586, 9.164191, 16.761051], [3.325173, 10.614867, 15.323503], [1.315057, 11.195138, 13.885954], [0.812528, 5.682569, 16.761051], [2.320115, 7.133245, 15.323503], [0.31, 7.713516, 13.885954], [-0.192529, 2.200946, 16.761051], [1.315058, 3.651622, 15.323503], [-0.695058, 4.231893, 13.885954], [5.335288, 10.034597, 16.761051], [0.31, 0.17, 15.323503], [11.365636, 0.750271, 13.885954], [-1.700116, 8.293786, 16.761051], [-0.19253, 9.744462, 15.323503], [-2.202645, 10.324732, 13.885954], [10.360577, 4.812163, 16.761051], [-1.197587, 6.262839, 15.323503], [-3.207703, 6.84311, 13.885954], [7.847933, 7.42338, 16.761051], [-3.710232, 8.874056, 15.323503], [7.345404, 9.454327, 13.885954]]}, "relaxed": {"symbols": ["Cd", "Cd", "Se", "Se", "Se", "Se", "Se", "Se", "P", "P", "Cd", "Cd", "Se", "Se", "Se", "Se", "Se", "Se", "P", "P", "Cd", "Cd", "Se", "Se", "Se", "Se", "Se", "Se", "P", "P", "Cd", "Cd", "Se", "Se", "Se", "Se", "Se", "Se", "P", "P", "S", "Hf", "S", "S", "Hf", "S", "S", "Hf", "S", "S", "Hf", "S", "S", "Hf", "S", "S", "Hf", "S", "S", "Hf", "S", "S", "Hf", "S", "S", "Hf", "S", "S", "Hf", "S", "S", "Hf", "S", "S", "Hf", "S", "S", "Hf", "S"], "cell": [[13.065752, 0.0, 0.0], [-6.532877, 11.315273, 0.0], [0.0, 0.0, 23.834167]], "positions": [[-0.00053, 0.000784, 8.831877], [3.26716, 1.885729, 8.711685], [-1.01535, 1.940607, 7.000713], [1.074166, 1.978322, 10.543642], [-1.078966, 5.567637, 7.00044], [-2.09843, 3.733645, 10.547288], [1.012833, 5.604218, 10.551851], [2.093079, 3.808167, 7.001678], [-0.001041, 3.772855, 7.643462], [-0.002766, 3.773892, 9.903524], [-3.267058, 5.656573, 8.833577], [0.000268, 7.543651, 8.71318], [-4.281291, 7.598302, 7.001417], [-2.182418, 7.638704, 10.547162], [-4.345314, 11.224196, 7.000025], [-5.358134, 9.391673, 10.536852], [-2.252365, 11.268702, 10.538654], [-1.171878, 9.466125, 7.0], [-3.265268, 9.430054, 7.642281], [-3.263461, 9.430557, 9.901306], [6.533318, 0.000784, 8.833591], [9.798937, 1.887185, 8.71276], [5.51758, 1.940761, 7.00066], [7.610006, 1.974295, 10.550527], [5.454849, 5.566583, 7.000387], [4.43673, 3.739079, 10.547644], [7.553669, 5.602657, 10.544298], [8.625959, 3.807856, 7.000332], [6.532751, 3.771842, 7.643554], [6.533073, 3.771034, 9.906637], [3.266675, 5.657525, 8.834275], [6.531886, 7.542653, 8.711462], [2.250296, 7.597418, 7.000003], [4.348586, 7.628997, 10.541029], [2.18827, 11.224187, 7.001763], [1.173482, 9.390016, 10.550192], [4.279776, 11.257371, 10.547485], [5.359766, 9.466445, 7.000592], [3.265985, 9.427977, 7.643256], [3.265603, 9.427276, 9.903013], [9.354496, 1.330341, 16.832346], [10.863162, 2.781926, 15.393279], [8.854489, 3.363071, 13.948873], [6.843093, 3.941594, 16.832053], [8.350323, 5.392991, 15.39344], [6.33637, 5.974737, 13.952621], [5.840078, 0.459079, 16.832448], [7.345685, 1.910459, 15.392464], [5.337336, 2.488831, 13.950601], [4.33005, 6.552194, 16.83288], [5.837098, 8.00364, 15.395169], [3.824892, 8.589524, 13.955957], [3.326489, 3.072037, 16.832739], [4.832365, 4.522186, 15.392587], [2.824756, 5.101676, 13.947061], [-4.212539, 10.905495, 16.833818], [3.82811, 1.040323, 15.394608], [1.821196, 1.618486, 13.959824], [1.816838, 9.162773, 16.832569], [3.324778, 10.614689, 15.393302], [1.314777, 11.196667, 13.947378], [0.814079, 5.683114, 16.83238], [2.320066, 7.133031, 15.391558], [0.308258, 7.711497, 13.946105], [-0.192279, 2.201682, 16.833273], [1.31498, 3.652297, 15.392901], [-0.690733, 4.232083, 13.950796], [5.333325, 10.035332, 16.834167], [0.309569, 0.17023, 15.395833], [11.368777, 0.753875, 13.956569], [-1.698284, 8.291854, 16.832959], [-0.192068, 9.74369, 15.392484], [-2.202713, 10.318793, 13.958785], [-2.704878, 4.811095, 16.832801], [-1.197313, 6.262906, 15.391886], [-3.211214, 6.842011, 13.952012], [7.848008, 7.421642, 16.833392], [-3.710202, 8.873867, 15.395039], [7.34173, 9.454632, 13.965003]]}}, "run_times": ["r²SCAN+rVV10 relaxation of a free sheet in VASP, on 5×5 k-points (10 atoms): 875 s on 16 vCPUs (AMD EPYC).", "r²SCAN and HSE06 bands of a free sheet in VASP, on 6×6 k-points (10 atoms): 151 s on 60 vCPUs (AMD EPYC).", "r²SCAN bands of a free sheet with spin–orbit coupling in VASP, on 6×6 k-points (10 atoms): 87 s on 60 vCPUs (AMD EPYC).", "r²SCAN+rVV10 relaxation of a free sheet in VASP, on 9×9 k-points (3 atoms): 265 s on 16 vCPUs (Intel Xeon).", "r²SCAN and HSE06 bands of a free sheet in VASP, on 18×18 k-points (3 atoms): 206 s on 16 vCPUs (Intel Xeon).", "r²SCAN bands of a free sheet with spin–orbit coupling in VASP, on 36×36 k-points (3 atoms): 525 s on 16 vCPUs (AMD EPYC).", "r²SCAN+rVV10 search for the stack's spacing in VASP, on 2×2 k-points (79 atoms): 2,971 s on 60 vCPUs (AMD EPYC).", "r²SCAN+rVV10 relaxation of the stack in VASP, on 2×2 k-points (79 atoms): 1,815 s on 60 vCPUs (AMD EPYC).", "r²SCAN+rVV10 energy and dipole of the stack in VASP, on 2×2 k-points (79 atoms): 779 s on 60 vCPUs (Intel Xeon).", "r²SCAN+rVV10 energy and dipole of the stack's lower sheet in VASP, on 2×2 k-points (40 atoms): 322 s on 60 vCPUs (AMD EPYC).", "r²SCAN+rVV10 energy and dipole of the stack's upper sheet in VASP, on 2×2 k-points (39 atoms): 662 s on 60 vCPUs (AMD EPYC)."]}